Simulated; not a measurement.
{"formula": "SrLaRh2Ga4", "space_group": "Amm2", "property": "Bader charges", "method": {"name": "r²SCAN, with Bader's analysis of the density", "program": "our DFT code", "known_error": "In our tests on over 100 crystals, our DFT code's and VASP's mean charges of an element differed by 0.01 e in the median, and by about 0.3 e at most, in perchlorates, where our DFT code's match a calculation with all the electrons."}, "notes": ["Sites are numbered by element in the order of the structure's list, and are given only where an element's atoms differ by 0.05 e or more.", "A Bader charge is not an oxidation state: in a salt it's usually smaller, and in an alloy it also counts how the atoms share the space.", "Our own script averages the atoms' charges, and gives any maximum of the density on a bond between two like atoms of a non-metal or metalloid to those atoms.", "Electrons between the atoms, as in an electride, count as an atom's unless the density has a maximum there."], "structure": {"cell": {"a": 7.329, "b": 4.188, "c": 10.702}, "sites": [["Sr", "2a", 0, 0, 0], ["La", "2b", 0.5, 0, 0.112], ["Rh", "2a", 0, 0, 0.2727], ["Rh", "2b", 0.5, 0, 0.847], ["Ga", "4c", 0.193, 0, 0.7237], ["Ga", "4c", 0.3045, 0, 0.3882]], "relaxed_in": "r²SCAN", "starting_structure": "a calculated one from the Open Quantum Materials Database"}, "values": {"mean_charges_e": {"Sr": 1.33, "La": 1.44, "Rh": -1.2, "Ga": -0.1}, "charges_of_unlike_sites_e": {"Ga1": -0.12, "Ga2": -0.07}, "mean_basin_volumes_Å3": {"Sr": 18.5, "La": 23.3, "Rh": 22.0, "Ga": 19.6}}, "ground_state": {"method": "r²SCAN", "program": "our DFT code", "energy_above_hull_meV_per_atom": 61, "magnetic_order": "none"}, "run_times": {"this_property": ["Our DFT code, r²SCAN single point with Bader charges (8 atoms, 540 k-points): 45 s on 4 vCPUs (AMD EPYC)."]}}